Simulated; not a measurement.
{"formula": "CaY3Ti4O12", "space_group": "P1", "property": "piezoelectric response", "method": {"name": "r²SCAN+U (U = 1.4 eV on Ti), from the Berry phases and stresses of strained cells, the Born charges and the vibrations at Γ, at 0 K, with those charges from Berry phases, and with the electronic permittivity in HSE06, in its magnetic order", "program": "dft", "known_error": "In our tests of r²SCAN on three crystals like wurtzite, d₃₃ was 2 to 20% from the measured one, and a soft crystal's coefficients, or those whose electrons' and atoms' parts largely cancel, can be much further off; none of those tests was on a magnet."}, "notes": ["Perturbation theory here doesn't take r²SCAN with spin, so the electronic permittivity, on which k² and g rest in part, is HSE06's. In our tests HSE06's electronic permittivity was 5% below the measured one in MnO, and 7 to 25% below PBEsol+U's in four oxides.", "The coefficients are the independent ones of one domain, in Voigt's notation, with x along a and y in the plane of a and b. e is for a held strain, and d for a free crystal. Both change sign in the inverted crystal.", "The remaining notes are on the crystal's structure and ground state.", "r²SCAN+U can choose the wrong magnetic order, or give one to a crystal that really has none.", "A U can give moments to a compound with one d electron that really has none, as it does the metal SrVO₃, and VO₂, whose ions really pair.", "With a U, an order of the d orbitals can distort a crystal far more than it really does."], "caution": "The crystal's structure or ground state is in some doubt; see the notes after the results.", "structure": {"cell": {"a": 5.355, "b": 5.631, "c": 7.667, "alpha": 89.85, "beta": 89.94, "gamma": 89.98}, "sites": [["Ca", "1a", 0, 0, 0], ["Y", "1a", 0.4662, 0.5074, 0.9986], ["Y", "1a", 0.5052, 0.3702, 0.5043], ["Y", "1a", 0.968, 0.8672, 0.5053], ["Ti", "1a", 0.4833, 0.9393, 0.7532], ["Ti", "1a", 0.4843, 0.9397, 0.249], ["Ti", "1a", 0.9883, 0.4352, 0.7537], ["Ti", "1a", 0.9877, 0.4359, 0.2501], ["O", "1a", 0.0998, 0.4756, 0.4961], ["O", "1a", 0.1874, 0.7451, 0.8003], ["O", "1a", 0.1966, 0.7422, 0.1983], ["O", "1a", 0.2998, 0.2571, 0.7993], ["O", "1a", 0.3094, 0.2428, 0.1979], ["O", "1a", 0.3671, 0.9809, 0.495], ["O", "1a", 0.5866, 0.8998, 0.0111], ["O", "1a", 0.6792, 0.6468, 0.3174], ["O", "1a", 0.6844, 0.6281, 0.6989], ["O", "1a", 0.7817, 0.1301, 0.3178], ["O", "1a", 0.7869, 0.1276, 0.6937], ["O", "1a", 0.8704, 0.4063, 0.0095]], "relaxed_in": "r²SCAN+U (U = 1.4 eV on Ti)", "starting_structure": "a calculated one from the Materials Project"}, "values": {"largest_longitudinal_e_C_per_m2": 0.54, "largest_longitudinal_d_pC_per_N": 2.4, "largest_shear_d_pC_per_N": 3.7, "size_of_hydrostatic_d_pC_per_N": 1.1, "largest_longitudinal_g_mV_m_per_N": 10.9, "largest_thickness_coupling_k2_percent": 0.4, "largest_shear_thickness_coupling_k2_percent": 0.5, "largest_clamped_film_e31f_C_per_m2": 0.41, "largest_harvesting_figure_GPa": 0.74, "e_C_per_m2": {"e11": -0.17, "e12": -0.07, "e13": -0.22, "e14": 0.0, "e15": 0.01, "e16": 0.06, "e21": -0.11, "e22": 0.07, "e23": -0.16, "e24": -0.05, "e25": 0.04, "e26": -0.21, "e31": 0.01, "e32": -0.02, "e33": -0.27, "e34": -0.27, "e35": -0.11, "e36": -0.09}, "d_pC_per_N": {"d11": -0.5, "d12": 0.3, "d13": -0.8, "d14": 0.1, "d15": 0.3, "d16": 0.6, "d21": -0.6, "d22": 0.9, "d23": -0.8, "d24": -0.5, "d25": 0.5, "d26": -2.4, "d31": 0.3, "d32": 0.3, "d33": -1.1, "d34": -2.9, "d35": -1.4, "d36": -1.0}}, "ground_state": {"method": "r²SCAN+U", "program": "dft", "energy_above_hull_meV_per_atom": 0, "magnetic_order": "ferrimagnetic", "kind_of_order_is_decided_in_this_method": false}, "notes_on_the_results": {"notes": ["Elastic constants, with the atoms free and no field: C₁₁ = 291, C₁₂ = 150, C₁₃ = 108, C₂₂ = 300, C₂₃ = 129, C₃₃ = 280, C₄₄ = 94.9, C₅₅ = 82.4 and C₆₆ = 91.9 GPa, among others.", "The longitudinal e is largest in size along (x, y, z) = (0.30, 0.44, 0.85), at −0.54 C/m². Of that, +0.05 comes from the electrons with the atoms held, and −0.59 from the atoms' shifts.", "A plate's most nearly longitudinal thickness vibration has a coupling k² of up to 0.4%, with the plate's normal along (x, y, z) = (0.32, 0.41, 0.86). Along it, the static permittivity with the cell held is 24.8, and the stiffness against stretching is 305 GPa. A shear thickness vibration's k² is up to 0.5%, with the normal along (x, y, z) = (−0.22, 0.81, 0.54). Its motion is along (x, y, z) = (0.84, −0.15, 0.53), with an e of 0.31 C/m² in size and a stiffness at zero field of 88.7 GPa. The static permittivity along that normal is 23.2.", "In a film that its substrate holds in the plane, the transverse coefficient e₃₁,f, which is the charge on its faces for a stretch in the plane, is up to 0.41 C/m² in size, with the film's normal along (x, y, z) = (0.14, 0.48, 0.87). With that normal, e₃₁,f is +0.41 C/m² for a stretch along (x, y, z) = (−0.44, 0.82, −0.38), against +0.12 for one across that. Of the +0.41, +0.01 comes from the electrons with the atoms held, and +0.40 from the atoms' shifts. The harvesting figure e₃₁,f²/ε is up to 0.74 GPa, with the normal along (x, y, z) = (0.15, 0.49, 0.86), where e₃₁,f is 0.40 C/m² in size and the film's relative permittivity is 24.9.", "In size, the largest longitudinal d is 2.4 pC/N, along (x, y, z) = (0.27, 0.41, 0.87). The largest voltage coefficient g of a plate with electrodes on its faces, which is d over the free crystal's permittivity, both along its normal, is 10.9 mV m/N, along (x, y, z) = (0.29, 0.43, 0.86). The largest shear coefficient of any cut is 3.7 pC/N in size, with the field along (x, y, z) = (−0.07, 0.85, 0.52), and the shear in a plane that contains the field. The hydrostatic coefficient, which is the polarisation that an equal pressure on all sides gives, is 1.1 pC/N in size.", "For comparison, the crystal was relaxed again and calculated wholly in PBEsol, with a U of 4 eV on Ti. Its volume there is 0.5% smaller. Its gap on the k-mesh is then 1.77 eV. That gives a largest longitudinal e of 0.53 C/m² and d of 2.6 pC/N. That relaxation, and any run in PBEsol with phonons or Berry phases, count in this record's times, but not in its values.", "The remaining notes are on the crystal's structure and ground state.", "The crystal's relaxation began in space group Pm with 20 atoms in the primitive cell, and didn't keep that symmetry.", "Against the structure on which the magnetic orders were first compared, the lowest one's relaxation shifts atoms by up to 0.09 Å."]}, "run_times": {"this_property": ["r²SCAN+U finite-difference Γ-point phonons with their ground state (20 atoms, 96 k-points, spin-polarised): 56 min on 16 vCPUs (Intel Xeon).", "r²SCAN+U single point with Berry-phase polarisation, 134 runs (20 atoms, spin-polarised): from 41 s to 3.3 min (both of those: 245 k-points) on 16 vCPUs, summing to 4.3 h.", "HSE06 single point (20 atoms, 36 k-points, spin-polarised): 13 min on 16 vCPUs (Intel Xeon).", "HSE06 DFPT permittivity and Born charges with their ground state (20 atoms, 36 k-points, further k-points of its own for the field's response, spin-polarised): 22 min on 32 vCPUs (Intel Xeon).", "PBEsol+U single point, 4 runs (20 atoms, spin-polarised): from 26 s (24 k-points, light settings) to 47 s (36 k-points) on 4 vCPUs (Intel Xeon), summing to 2.4 min.", "PBEsol+U single point (20 atoms, 180 k-points, spin-polarised): 43 s on 16 vCPUs (Intel Xeon).", "PBEsol+U search for the lowest filling of the orbitals, 2 runs (20 atoms, 12 k-points, spin-polarised, light settings): 25 s to 2.4 min each on 4 vCPUs (Intel Xeon).", "PBEsol+U relaxation (20 atoms, 36 k-points, spin-polarised, 7 steps): 54 s on 16 vCPUs (Intel Xeon).", "PBEsol+U single point with band energies, 2 runs (20 atoms, 180 k-points, spin-polarised): 69 s (bands at 98 k-points) and 2.3 min (bands at 155 k-points) on 16 vCPUs (Intel Xeon).", "PBEsol+U DFPT Γ-point phonons, permittivity and Born charges with their ground state (20 atoms, 64 k-points, further k-points of its own for the field's response, spin-polarised): 9.9 min on 16 vCPUs (Intel Xeon).", "PBEsol+U single point with Berry-phase polarisation, 13 runs (20 atoms, 180 k-points, spin-polarised): 44 s to 2.1 min each on 16 vCPUs, summing to 16 min.", "Together these used 107 vCPU-hours."]}}